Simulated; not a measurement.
{"formula": "BaPdF6", "space_group": "R-3", "property": "relaxed structure and formation energy", "method": {"name": "r²SCAN", "program": "dft", "known_error": "On oxides and halides in our tests, it missed measured formation enthalpies by 0.07 eV per atom and volumes by 1% on average. Its competing phases and elements may have used any of our builds. Put on one zero, their energies agreed within 0.13 meV per atom in nine of ten, but about one magnetic run in fifty ended in another state."}, "notes": ["A learned potential took the relaxation's first steps, and DFT finished it. No distortion of lower symmetry was looked for, except any that an order of spins or orbitals brings, so the crystal may be unstable against one.", "The hull is built from a list of measured and predicted phases of these elements, in the same method. Most of those were relaxed by a learned potential and then loosely by DFT, which in a few left the potential's cell as it was.", "In our tests the cohesive energies of 22 transition metals missed by 0.4 eV per atom on average, and a compound carries its elements' errors in proportion.", "The formation energy is relative to bcc Ba, fcc Pd (ferromagnetic in r²SCAN, unlike the real metal; the moments lower that metal by about 10 meV per Pd atom) and F₂ molecules.", "In our tests on compounds of Rh, Ir, Pd, Pt or Au with oxygen or a halogen, the gap in r²SCAN was typically 30 to 50% narrower than HSE06's, which may itself be too wide."], "caution": "Some of these results are doubtful; see the notes after them.", "values": {"formation_energy_eV_per_atom": -2.559, "energy_above_hull_meV_per_atom": 55, "cohesive_energy_eV_per_atom": 3.99, "band_gap_eV": 2.68, "gap_is_direct": false, "least_direct_gap_eV": 2.75, "density_g_per_cm3": 4.73, "volume_Å3_per_atom": 15.71, "magnetic_order": "none", "dimensions_of_bonding": 3, "is_polar": false, "nearest_neighbours_Å": {"Pd–F": 1.91, "Ba–F": 2.68}, "neighbours": {"Ba": "6 F at 2.68 Å [BaF₆ octahedron, angles 85 to 95°; 6 more F at 3.37 Å]", "Pd": "6 F at 1.91 Å [PdF₆ octahedron]", "F": "1 Pd at 1.91 Å and 1 Ba at 2.68 Å"}, "shortest_distances_of_other_pairs_Å": {"Ba–Pd": 3.99}, "lowest_mixture_of_other_formulas": [{"formula": "PdF4", "space_group": "I4_1md", "share_of_atoms": 0.625, "formation_energy_eV_per_atom": -1.362, "structure_is_from": "the Materials Project"}, {"formula": "BaF2", "space_group": "Fm-3m", "share_of_atoms": 0.375, "formation_energy_eV_per_atom": -4.183, "structure_is_from": "the Materials Project"}], "energy_above_that_mixture_meV_per_atom": -139}, "structure": {"cell": {"a": 5.366, "c": 15.119}, "sites": [["Ba", "3a", 0, 0, 0], ["Pd", "3b", 0, 0, 0.5], ["F", "18f", 0.0118, 0.4331, 0.0921]], "relaxed_in": "r²SCAN", "before_relaxation": {"source": "a calculated one from the Alexandria database", "space_group": "R-3", "cell": {"a": 5.519, "c": 15.507}, "sites": [["Ba", "3a", 0, 0, 0], ["Pd", "3b", 0, 0, 0.5], ["F", "18f", 0.0199, 0.4208, 0.0928]]}}, "notes_on_the_results": {"notes": ["In a separate calculation of its elastic constants at 0 K, a strain lowered the structure's energy, so it came out mechanically unstable. These values are for it undistorted.", "Through its 6 F, Ba shares corners with 6 Pd. Through its 6 F, Pd shares corners with 6 Ba.", "The crystal lies 55 meV per atom above another structure of this formula, one built by analogy with a form of BaNiF₆, in space group R-3m. That structure has a formation energy of −2.614 eV per atom and 14.5 Å³ per atom, and is listed with 8 atoms in its primitive cell. On its own mesh of k-points, that structure's gap is 2.5 eV in r²SCAN.", "The relaxed crystal is itself among the listed phases, one built by analogy with a form of CaPdF₆.", "No moments survive from a start with parallel spins.", "The band gap is indirect, from the zone-boundary point k = (0.5, 0, 0.5) to the zone-boundary point k = (0, 0.5, 1). The least direct gap lies at the zone-boundary point k = (0, 0.5, 1). Here k is in the reciprocal axes of the conventional cell."]}, "run_times": {"relaxation_and_ground_state": ["The learned potential PET-MAD, first guess at the structure, which DFT may not use (8 atoms): 13 s on 4 vCPUs (AMD EPYC).", "r²SCAN single point, 2 runs (8 atoms): 8 s (7×7×7 k-mesh) and 9 s (81 k-points, spin-polarised) on 4 vCPUs (AMD EPYC).", "r²SCAN relaxation (8 atoms, 81 k-points, 6 steps): 11 s on 4 vCPUs (Intel Xeon).", "r²SCAN single point with band energies, 3 runs (8 atoms, 81 k-points): from 7 s (bands at 19 k-points) to 12 s (bands at 90 k-points) on 4 vCPUs (AMD EPYC), summing to 28 s.", "Together these used 4.6 vCPU-minutes."]}}